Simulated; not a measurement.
{"formula": "GaAlSb2", "space_group": "P-4m2", "property": "a dopant's or impurity's charge states, levels and formation energy", "of": {"defect": "Bi on Sb's site"}, "series": ["Guests on Sb's site in GaAlSb2 (P-4m2)", "Bi on Sb's site in different crystals"], "results": {"r²SCAN+rVV10": {"method": {"name": "r²SCAN+rVV10 supercell at one k-point, searched from several starting structures in PBEsol, corrected for its size, and set against HSE06's band edges, with the energies of the states that are stable or nearly so from a larger supercell of 96 atoms at four k-points", "program": "VASP 6.6.1 for the supercells and the alignment of the band edges, and our DFT code for the host's permittivities, gap in HSE06 and competing phases, with our own scripts for the search, the relaxations and the size correction", "known_error": "As it's run here, against 16 measured levels of s and p elements on a site (12 in Si or Ge), this method was 0.09 eV off on average, or 7% of the gap (34% at worst), where guessing mid-gap is 31% off. That passed our mark. It gave no value for 2 more. The tests of the method as it's run here weren't blind: the calculation, and our rules for which values count, were refined after results on those cases had been seen, though nothing was fitted to them. Formation energies were checked only for 8 interstitial 3d metals in Si, and were 0.43 eV (16%) from measured ones on average, and mostly too low.", "formation_energies": "They are VASP's, all lowered by 0.04 eV, which is our DFT code's difference from it on single points at a charge of 0, each with its own elements. That is because VASP's PAW files here are lighter."}, "values": {"host_band_gap_in_HSE06_eV": 1.09, "stable_charges": [0], "transition_levels": [], "formation_energy_with_fermi_level_at_valence_band_top_eV": {"0": 0.1}, "formation_energy_with_fermi_level_in_mid_gap_eV": 0.1, "growth_for_these_energies": {"favours_the_defect": "most", "chemical_potentials_from_elements_at_0_K_eV": {"Bi": 0.0, "Sb": -0.41}, "in_equilibrium_with": ["elemental Bi", "elemental Ga", "solid GaSb from the Materials Project"]}}, "bader_charges": {"method": "Bader's partition of r²SCAN+rVV10's density in our DFT code, on VASP's structures and spins, in units of e. They are usually much smaller than formal charges.", "by_the_cell's_charge": {"0": {"guest": -0.99, "atom_that_it_replaces": -1.12, "nearest_neighbours": [{"element": "Ga", "count": 2, "mean_charge": 0.38, "in_the_perfect_crystal": 0.4}, {"element": "Al", "count": 2, "mean_charge": 1.8, "in_the_perfect_crystal": 1.84}]}}}, "second_code": {"method": "Our DFT code repeated the stable states in r²SCAN+rVV10 as single points on VASP's structures and spins, with its own PAW files and its own energies of the elements. It then searched each for a lower electronic state, with the spin free and the atoms held. The structures, the band edges, any change in a larger supercell and any hydrogen-like estimate are taken from the first calculation, so those aren't checked.", "formation_energy_from_the_elements_in_mid_gap": {"VASP_eV": 0.56, "dft_eV": 0.52, "difference_as_percent": -7.4}, "search_by_charge": {"0": "It found no state more than 0.05 eV lower."}}}, "HSE06": {"method": {"name": "HSE06 supercell at one k-point, with the atoms relaxed from where r²SCAN+rVV10 left them after a search in PBEsol, and corrected for its size, with r²SCAN+rVV10's changes of energy in a larger supercell of 96 atoms at four k-points", "program": "Our DFT code, after the semilocal runs in VASP 6.6.1, with our own scripts for the search, the relaxations and the size correction", "known_error": "As it's run here, against 18 measured levels of s and p elements on a site (13 in Si or Ge), this method was 0.08 eV off on average, or 9% of the gap (36% at worst), and mostly too high, where guessing mid-gap is 32% off. That passed our mark. The tests of the method as it's run here weren't blind: the calculation, and our rules for which values count, were refined after results on those cases had been seen, though nothing was fitted to them."}, "values": {"host_band_gap_eV": 1.09, "stable_charges": [0], "transition_levels": []}}, "DD-RSH-CAM": {"method": {"name": "DD-RSH-CAM supercell at one k-point, with the atoms relaxed from where r²SCAN+rVV10 left them after a search in PBEsol, and corrected for its size, with r²SCAN+rVV10's changes of energy in a larger supercell of 96 atoms at four k-points", "program": "Our DFT code, after the semilocal runs in VASP 6.6.1, with our own scripts for the search, the relaxations and the size correction", "known_error": "As it's run here, against 16 measured levels of s and p elements on a site (13 in Si or Ge), this method was 0.10 eV off on average, or 10% of the gap (42% at worst), and mostly too high, where guessing mid-gap is 31% off. That passed our mark. It gave no value for 2 more. The tests of the method as it's run here weren't blind: the calculation, and our rules for which values count, were refined after results on those cases had been seen, though nothing was fitted to them."}, "values": {"host_band_gap_eV": 1.16, "stable_charges": [0], "transition_levels": []}}}, "agreement": "The functionals r²SCAN+rVV10, HSE06 and DD-RSH-CAM agree that this defect stays neutral, with no donor or acceptor level. These results aren't independent: the hybrids start from r²SCAN+rVV10's structures and spins, or from each other's, and try no other charge, and r²SCAN+rVV10 takes HSE06's band edges.", "formation_energy_from_the_elements_in_mid_gap": {"about": "The guest comes from its element at 0 K, and any atom that it replaces returns to its own, so no compound limits their chemical potentials. The Fermi level is in the middle of HSE06's gap, and each method has its own lowest charge there. The elements have r²SCAN's structures and magnetic orders in each method, but for weak moments and moves worth under 0.05 eV, and any change that r²SCAN found in a larger supercell is added in each. Unless it's noted otherwise, the r²SCAN and rev-vdW-DF2 values are VASP's, shifted by our DFT code's difference from it on single points in r²SCAN. The HSE06 value comes from the same code and supercells as its levels, with no dispersion forces. The rev-vdW-DF2 value comes from single points in VASP on r²SCAN's structures and spins, at each charge within 0.5 eV of the lowest in r²SCAN. HSE06's and rev-vdW-DF2's formation energies haven't been checked against measurements.", "r²SCAN+rVV10": {"program": "VASP, shifted towards our DFT code", "charge": 0, "energy_eV": 0.52}, "HSE06": {"program": "our DFT code", "charge": 0, "energy_eV": 0.52, "by_charge_with_fermi_level_at_valence_band_top_eV": {"0": 0.52}}, "rev-vdW-DF2": {"program": "VASP, shifted towards our DFT code", "charge": 0, "energy_eV": 0.48}, "agreement": {"on_the_sign": "they agree", "spread_eV": 0.04, "spread_as_percent_of_the_mean_size": 8}}, "explaining_quantities": {"about": "These are for the first supercell, and the charges that came out stable, except those whose energy is only an estimate. Each functional relaxes from the last one's structure, and stops once it's predicted to gain under 8 meV more (16 in r²SCAN, after its first step), so distances may be a few hundredths of an Å off its own minimum, or still the last one's. One k-point can split bonds that should be equal, by as much as 6% for a soft centre in a narrow gap, and so a splitting of that size doesn't show a real distortion. A guest's move off its site may be false too. Orbitals are Kohn–Sham ones at the supercell's one k-point, which misses the band edges, and count from that functional's own valence-band top with no correction for the cell's charge, so they aren't transition levels. The nearest atoms needn't all be bonded.", "host_band_edges_on_r²SCAN+rVV10's_structure_with_the_mean_potentials_aligned": {"r²SCAN+rVV10": {"valence_band_top_eV": 0.0, "conduction_band_bottom_eV": 0.73}, "HSE06": {"valence_band_top_eV": -0.23, "conduction_band_bottom_eV": 0.86}}, "host_static_permittivity_in_r²SCAN_principal_values": [13.6, 13.6, 13.6], "r²SCAN+rVV10": {"moments_and_shares": "within VASP's atomic spheres", "nearest_atoms_of_the_replaced_atom_Å": {"Ga": [2.65, 2.65], "Al": [2.66, 2.66]}, "by_charge": {"0": {"no_atom_moved_in_this_functional": true, "nearest_atoms_Å": {"Ga": [2.7, 2.7], "Al": [2.72, 2.72]}, "guest_off_its_site_Å": 0.01, "largest_move_of_a_host_atom_Å": 0.06, "the_cell's_moment_μB": 0, "highest_filled_orbital": {"eV": -0.14, "percent_on_the_guest": 7}, "lowest_empty_orbital": {"eV": 1.46, "percent_on_the_guest": 4}}}}, "HSE06": {"moments_and_shares": "Hirshfeld's and Voronoi's, in our DFT code", "nearest_atoms_of_the_replaced_atom_Å": {"Ga": [2.65, 2.65], "Al": [2.66, 2.66]}, "by_charge": {"0": {"no_atom_moved_in_this_functional": true, "nearest_atoms_Å": {"Ga": [2.71, 2.71], "Al": [2.72, 2.72]}, "guest_off_its_site_Å": 0.01, "largest_move_of_a_host_atom_Å": 0.06, "the_cell's_moment_μB": 0, "highest_filled_orbital": {"eV": -0.17, "percent_on_the_guest": 4}, "lowest_empty_orbital": {"eV": 1.84, "percent_on_the_guest": 2}}}}, "DD-RSH-CAM": {"moments_and_shares": "Hirshfeld's and Voronoi's, in our DFT code", "nearest_atoms_of_the_replaced_atom_Å": {"Al": [2.65, 2.65], "Ga": [2.66, 2.66]}, "by_charge": {"0": {"no_atom_moved_in_this_functional": true, "nearest_atoms_Å": {"Ga": [2.71, 2.71], "Al": [2.71, 2.71]}, "guest_off_its_site_Å": 0.01, "largest_move_of_a_host_atom_Å": 0.06, "the_cell's_moment_μB": 0, "highest_filled_orbital": {"eV": -0.16, "percent_on_the_guest": 4}, "lowest_empty_orbital": {"eV": 1.83, "percent_on_the_guest": 1}}}}}, "structure": {"host": {"relaxed_in": "r²SCAN+rVV10", "relaxed_by": "our DFT code", "cell": {"a": 4.338, "c": 6.129}, "sites": [["Ga", "1a", 0, 0, 0], ["Al", "1c", 0.5, 0.5, 0.5], ["Sb", "2g", 0, 0.5, 0.2487]], "starting_structure": "an ordered model of a disordered alloy, made by putting other elements into a structure from the Materials Project or the Crystallography Open Database and relaxing it with the learned potential PET-OMat"}, "defect_in_r²SCAN+rVV10": {"supercell_vectors_Å": [[-4.338, -8.677, -6.129], [4.338, -8.677, 6.129], [-8.677, 4.338, 6.129]], "the_16_nearest_atoms_from_the_guest_by_charge_Å": {"0": [["Ga", 0.0, -2.21, -1.56], ["Ga", 0.0, 2.21, -1.56], ["Al", 2.22, 0.0, 1.58], ["Al", -2.23, 0.0, 1.57], ["Sb", 0.0, -4.34, -0.01], ["Sb", 2.18, -2.17, -3.07], ["Sb", 2.17, 2.18, -3.07], ["Sb", -2.18, 2.18, -3.07], ["Sb", -0.01, 4.35, -0.01], ["Sb", -2.18, -2.18, -3.07], ["Sb", 4.35, 0.01, -0.01], ["Sb", -2.17, -2.17, 3.08], ["Sb", -4.36, 0.0, -0.02], ["Sb", 2.18, -2.17, 3.09], ["Sb", -2.18, 2.18, 3.08], ["Sb", 2.18, 2.18, 3.09]]}}}, "notes": {"on all the methods": ["Charges from +2 to −2 were calculated, in a supercell of 48 atoms whose images lie 11.5 Å apart. There, at one mean-value k-point, away from Γ, VASP relaxed 24 defect structures with PBEsol, and then, with r²SCAN+rVV10, the best at each charge that the defect held. A relaxation stops, often at its first step in the second functional, once it is predicted to gain under 4 meV more in the first or 8 meV in the second (16 after its first step), and that gain is counted. One that runs out of steps may have up to 50 meV left. The size correction (after Kumagai and Oba) uses a static permittivity of 13.6. Of the structures in PBEsol, 4 began from random distortions, at a charge of 0. Where PBEsol left other forms near the best there, the lowest few were relaxed in r²SCAN+rVV10 too. That stage found no clearly lower state that is counted.", "Spin–orbit coupling is left out, and could move a level in the 6p shell of Bi by half an eV or more, though hardly one in its 6s shell.", "An electron that might trap itself beside it wasn't sought.", "Only the nearest neighbours are listed, so longer bonds may be left out.", "Every value leaves out spin–orbit coupling, which in r²SCAN+rVV10 narrows the host's gap by 0.21 eV (28%).", "The host was relaxed with its symmetry kept. On a coarser k-mesh that both codes took, VASP's gap with the supercell's PAW files differs from our DFT code's in HSE06 by +0.032 eV (+2.9%), and in DD-RSH-CAM by +0.132 eV (+11.2%). The conduction-band bottom is set by our DFT code's gap, so depths below it from VASP's cells would change by as much against VASP's own.", "DD-RSH-CAM's share of exact exchange comes from the electronic permittivity in r²SCAN, and wasn't made self-consistent. Fitted to the screening in the random-phase approximation on r²SCAN's bands, its inverse range is 1.15 Å⁻¹.", "The search can still miss a lower structure. In 91 settled defects of a random sample, twelve further random starting structures at each charge that they held lowered the least energy at some Fermi level by over 0.1 eV in 11, in r²SCAN's first supercell. The median of those falls was 0.4 eV (17% of the gap), and the largest 1.9 eV. Counting unstable charges too, 27 of 424 states fell by over 0.1 eV. This record's values include no such further random structures.", "To scale any error here, 0.1 eV is 9.1% of this crystal's gap in HSE06. The tests and other runs of ours that the methods' notes cite mostly used earlier builds of the programs."], "on r²SCAN+rVV10": ["Aligned by the mean electrostatic potential, HSE06's valence-band top lies 0.23 eV below r²SCAN+rVV10's, and its conduction-band bottom 0.13 eV above r²SCAN+rVV10's, whose gap is 0.73 eV with the supercell's settings. Unless it is said below, a deep level stays put while those edges move, so its depth changes by that edge's shift.", "With r²SCAN+rVV10, VASP also relaxed the states that are stable or nearly so in a larger supercell, of 96 atoms whose images lie 15.0 Å apart, and corrected them likewise. That changed their energies by −0.01 eV at 0. In that cell they and the perfect crystal were last relaxed with four k-points in place of one, which by itself changed their energies by up to 0.01 eV. The results include those changes, while the structures are the first cell's. Any other charge takes the change of the nearest one that was repeated. Counting from the valence-band top, the first cell alone gave no level in the gap.", "The defect is neutral at every Fermi level, with no level in the gap.", "At a charge of 0, it has 2 Ga at 2.70 Å and 2 Al at 2.72 Å, where Sb had 2 Ga at 2.65 Å and 2 Al at 2.66 Å.", "These energies put the crystal 4 meV per atom above its competing phases of other formulas, which is within the functional's error, so it is taken as level with them, which narrows the chemical potentials' range or fixes them.", "The chemical potentials rest on energies at 0 K in r²SCAN+rVV10, by our DFT code, of the elements, the host and any competing phases, each relaxed within its symmetry and searched for lower magnetic states in small cells. Those phases were picked from lists of known and predicted crystals by earlier calculations and learned potentials' estimates, so one may have been missed. Unmeasured cells that seem to be only the host with a little of the guest weren't counted."], "on HSE06": ["Our DFT code then relaxed the perfect cell and one of the defect's structures in HSE06, on the same lattice but without dispersion forces. The perfect cell's atoms moved by up to 0.01 Å, which gained 0.00 eV, and the defect's structures were given the same moves beforehand. The valence-band top and the gap of 1.09 eV are HSE06's by our DFT code for the crystal's own cell, whose atoms were relaxed likewise, but on a k-mesh and with its symmetry kept. That hardly changed the gap.", "At each structure's end our DFT code searched for a lower electronic state, with the net spin free. The atoms were held in that search, so it can miss a state that is lower only once they have moved. For the states that count it found none more than 0.03 eV lower.", "With r²SCAN+rVV10, VASP also relaxed the states that are stable or nearly so in a larger supercell, of 96 atoms whose images lie 15.0 Å apart, and corrected them likewise. That changed their energies by −0.01 eV at 0. In that cell they and the perfect crystal were last relaxed with four k-points in place of one, which by itself changed their energies by up to 0.01 eV. HSE06 wasn't run in that cell, and its energies at those charges are given the same changes. Any other charge takes the change of the nearest one that was repeated.", "The defect is neutral at every Fermi level, with no level found in the gap. No positive state was found to be stable in the gap. No negative state was found to be stable in the gap.", "Counting from the valence-band top, the study from r²SCAN+rVV10's energies, in the same gap, has no level in the gap.", "At a charge of 0, it has 2 Ga at 2.71 Å and 2 Al at 2.72 Å, where Sb had 2 Ga at 2.65 Å and 2 Al at 2.66 Å.", "The defect's own relaxation in HSE06 gained 0.00 eV at 0."], "on DD-RSH-CAM": ["Our DFT code then relaxed the perfect cell and one of the defect's structures in DD-RSH-CAM, on the same lattice but without dispersion forces. The perfect cell's atoms moved by up to 0.02 Å, which gained 0.02 eV, and the defect's structures were given the same moves beforehand. The valence-band top and the gap of 1.16 eV are DD-RSH-CAM's by our DFT code for the crystal's own cell, whose atoms were relaxed likewise, but on a k-mesh and with its symmetry kept. That narrowed the gap by 0.01 eV. DD-RSH-CAM's share of exact exchange falls from 100% at short range to 8% at long range, which is the inverse of the crystal's electronic permittivity, and is half way between at 0.4 Å.", "At each structure's end our DFT code searched for a lower electronic state, with the net spin free. The atoms were held in that search, so it can miss a state that is lower only once they have moved. For the states that count it found none more than 0.03 eV lower.", "With r²SCAN+rVV10, VASP also relaxed the states that are stable or nearly so in a larger supercell, of 96 atoms whose images lie 15.0 Å apart, and corrected them likewise. That changed their energies by −0.01 eV at 0. In that cell they and the perfect crystal were last relaxed with four k-points in place of one, which by itself changed their energies by up to 0.01 eV. DD-RSH-CAM wasn't run in that cell, and its energies at those charges are given the same changes. Any other charge takes the change of the nearest one that was repeated.", "The defect is neutral at every Fermi level, with no level found in the gap. No positive state was found to be stable in the gap. No negative state was found to be stable in the gap.", "Counting from the valence-band top, the study from r²SCAN+rVV10's energies, in HSE06's gap of 1.1 eV, has no level in the gap.", "At a charge of 0, it has 2 Ga at 2.71 Å and 2 Al at 2.71 Å, where Sb had 2 Al at 2.65 Å and 2 Ga at 2.66 Å.", "The defect's own relaxation in DD-RSH-CAM gained 0.00 eV at 0."]}, "run_times": ["HSE06 single point, with a search for lower states, in our DFT code (48 atoms): 128 s on 8 vCPUs (AMD EPYC).", "HSE06 relaxation, with a search for lower states, in our DFT code, 2 runs (48 atoms): 73 to 111 s each on 8 vCPUs (AMD EPYC).", "HSE06 band edges of the host in our DFT code (4 atoms): 7 s on 16 vCPUs (AMD EPYC).", "HSE06 relaxation of the host's own cell in our DFT code (4 atoms): 20 s on 8 vCPUs (Intel Xeon).", "HSE06 band edges of the host in our DFT code (4 atoms): 28 s on 8 vCPUs (Intel Xeon).", "DD-RSH-CAM single point, with a search for lower states, in our DFT code (48 atoms): 149 s on 8 vCPUs (AMD EPYC).", "DD-RSH-CAM relaxation, with a search for lower states, in our DFT code, 2 runs (48 atoms): 109 to 142 s each on 8 vCPUs (AMD EPYC).", "DD-RSH-CAM band edges of the host in our DFT code (4 atoms): 7 s on 16 vCPUs (AMD EPYC).", "DD-RSH-CAM relaxation of the host's own cell in our DFT code (4 atoms): 11 s on 8 vCPUs (AMD EPYC).", "DD-RSH-CAM band edges of the host in our DFT code (4 atoms): 43 s on 8 vCPUs (Intel Xeon).", "HSE06 single point of a reference in our DFT code, 2 runs (2 atoms): 16 to 18 s each on 8 vCPUs (AMD EPYC).", "r²SCAN+rVV10 single point, with a search for lower states, in our DFT code, 2 runs (48 atoms): 38 to 51 s each on 8 vCPUs (AMD EPYC).", "r²SCAN+rVV10 single point of a reference in our DFT code, 2 runs (2 atoms): 5 to 13 s each on 8 vCPUs (Intel Xeon)."]}